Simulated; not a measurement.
{"formula": "NiRh4In5", "space_group": "P4/mmm", "property": "plasma frequency and Fermi velocity", "method": {"name": "r²SCAN", "program": "The DFT code and BoltzTraP2 26.3.1", "known_error": "In our tests on 28 metals, its plasma frequencies missed the measured ones by 13% in the median and were mostly too high, most of all in the magnets Fe and FeSn, at 1.7 and 2.6 times the measured."}, "notes": ["BoltzTraP2 interpolated the bands from 5766 irreducible k-points. The sums over the Fermi surface are at 300 K, without spin–orbit coupling. The plasma frequency is Drude's, unscreened. All electrons are taken to have one mean free path λ, which isn't calculated. Correlations that make electrons heavier are left out."], "values": {"plasma_frequency_eV": 4.5, "rms_fermi_velocity_1e5_m_per_s": 5.86, "resistivity_times_mean_free_path_1e-16_ohm_m2": 16.0, "lowest_plasma_frequency_eV": 4.45, "highest_plasma_frequency_eV": 4.52, "resistivity_times_mean_free_path_along_best_axis_1e-16_ohm_m2": 15.9, "resistivity_times_mean_free_path_along_worst_axis_1e-16_ohm_m2": 16.1}, "structure": {"cell": {"a": 3.162, "c": 16.193}, "sites": [["Ni", "1a", 0, 0, 0], ["Rh", "2g", 0, 0, 0.1967], ["Rh", "2g", 0, 0, 0.3991], ["In", "1d", 0.5, 0.5, 0.5], ["In", "2h", 0.5, 0.5, 0.0943], ["In", "2h", 0.5, 0.5, 0.2972]], "relaxed_in": "r²SCAN", "starting_structure": "a calculated one from the Alexandria database"}, "ground_state": {"method": "r²SCAN", "program": "dft", "energy_above_hull_meV_per_atom": 26, "magnetic_order": "none"}, "notes_on_the_results": {"notes": ["The plasma frequency is 4.52 eV in the ab plane and 4.45 along c, with a root mean square of 4.50. On their own k-mesh, these sums have 0.37 states per eV and atom at the Fermi level.", "The resistivity times λ is 16.1 × 10⁻¹⁶ Ω m² in the ab plane and 15.9 along c, with a harmonic mean of 16.0."]}, "run_times": {"this_property": ["r²SCAN single point with band energies (10 atoms, 324 k-points, bands at 63 k-points): 17 s on 4 vCPUs (AMD EPYC).", "r²SCAN single point with band energies, 15 runs (10 atoms, 324 k-points): from 8 s (bands at 144 k-points) to 26 s (bands at 1,153 k-points) on 16 vCPUs (AMD EPYC), summing to 4.6 min.", "BoltzTraP2, band interpolation and Boltzmann transport, 5 runs (10 atoms, 12 bands): from 5 s (63 irreducible k-points) to 46 s (2,079 irreducible k-points) on 4 vCPUs (AMD EPYC), summing to 76 s.", "BoltzTraP2, band interpolation and Boltzmann transport (10 atoms, 12 bands, 5,766 irreducible k-points): 2.9 min on 32 vCPUs (AMD EPYC).", "Together these used 2.9 vCPU-hours."]}}